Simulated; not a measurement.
{"property": "binding energies and charge levels of a defect pair", "host": "crystalline InGaZnO₄, with Ga and Zn ordered in rows", "formula": "InGaZnO4", "space_group": "P2/m", "defect": "F on a site of O next to N on a site of O", "symbol": "F_O–N_O", "method": "The defects' values and the gaps are calculated by DFT, and not measured. The main ones are the hybrid HSE06's, with PBE0's and r²SCAN's beside them where those were obtained. The program is the DFT code, a plane-wave PAW code, at 420 eV, with one mean-value k-point in each supercell. In every functional the cell is held at r²SCAN's lattice, and the host's sites and the distances between them are r²SCAN's. At each charge r²SCAN relaxed many starts in the small cell (sites, bonds made or broken, spins and random moves), and the best of those in the main cell. HSE06 then relaxed the best few at the charges that might be stable, with further starts where a carrier might settle on one atom. PBE0, whose gap is wider, relaxed HSE06's lowest states again. Charged cells have Kumagai and Oba's correction (Phys. Rev. B 89, 195205), by our own code, with the static permittivity. Band edges are the perfect crystal's in the same functional, a hybrid's from a coarse mesh plus r²SCAN's change to a fine one, and they aren't shifted to the measured gap. As a check of the size, r²SCAN's lowest structures were relaxed again in the large cell. There is no spin–orbit coupling, dispersion term or vibrational energy. Each run's spin is collinear and fixed. Open shells with no net spin were tried only on dangling bonds in a covalent crystal, or where some moments had turned over by themselves. Holes on separate anions were mostly tried only with parallel spins, so their net spin is undecided.", "known_error": "Against 60 measured levels of pairs, most of them in Si and none a deep one in an oxide, this method's HSE06 missed by 0.09 eV on average and by at most 0.42, so close levels or spins may be in the wrong order, and 14 of the 60 came out metastable or at or beyond a band's edge. Against 18 measured binding energies HSE06 missed by 0.21 eV on average and by at most 0.74, nearly always binding too strongly. Other functionals' values weren't checked against measurements. Levels in wide-gap oxides and nitrides are probably less sure, since they move with the share of exact exchange. The large cell moved about 95% of r²SCAN's levels and bindings by 0.09 eV or less, though it tends to move a layered host's further. Searching 61 defects again, with three times the random moves, found a lower state in HSE06 for 5 of them, by 0.2 to 0.5 eV, and at 7 of 183 stable charges.", "definitions": "The two parts are nearest neighbours of their kinds of site, and an interstitial lies beside its partner or on an atom beside it. A binding energy is the separate parts' energy less the pair's, so it's positive where they attract. At a fixed charge the parts share it in the cheapest way that their counted states allow, which may leave a hole (h⁺) or an electron (e⁻) to the crystal. At a given Fermi level each has its own stable charge, and electrons come and go at that level. A neutral defect is the lowest of its neutral state and its charged ones with their carriers given to the crystal, at the band's edge or self-trapped. Each charge has the lowest sites, shape and spin that were found for it, so a level may join states on unlike sites. Levels are thermodynamic. Stable charges, structures and unlabelled values are HSE06's. A level at or just beyond an edge is of a localised state, and may lie inside the real gap, above all where HSE06's is too narrow. Another functional's values are for the same charges, from its own valence band, and may lie outside its own gap. They're left out where no such state was obtained in it, or its lowest isn't counted. A state isn't counted if a carrier has over 30% of its weight spread on the far half of the atoms, so shallow, hydrogen-like levels are missing, and such a donor or acceptor shows as charged across the gap. Nor is one in which the host breaks down at an extreme charge, by joining its anions with more holes than the parts bring or by further atoms leaving their sites, though most that have a milder charge's shape do count, as do most pairs with v_O at +2. Such states weren't searched in full. A state's energy is its cell's less the perfect cell's, with its electrons exchanged at the valence band's top and no reservoir for its atoms. Its nearest atoms are in Å from its middle. An atom's moment is the spin in its share of the cell, which can be a neighbour's dangling bond's. A small v is a vacancy.", "notes_with_values_in_HSE06_unless_they_name_another_method": ["Some of these results are doubtful; see the notes after them."], "band_gap_eV": {"HSE06": 2.98, "PBE0": 3.68, "r2SCAN": 1.78}, "binding_energies": {"at_fixed_charge": [{"reaction": "F_O(+1) + N_O(+3) → F_O–N_O(+4)", "binding_eV": {"HSE06": -1.5, "PBE0": -1.51, "r2SCAN": -1.48, "r2SCAN_in_the_large_cell": -1.31}}, {"reaction": "F_O(+1) + N_O(+2) → F_O–N_O(+3)", "binding_eV": {"HSE06": -0.68, "PBE0": -0.68, "r2SCAN": -0.67, "r2SCAN_in_the_large_cell": -0.6}}, {"reaction": "F_O(+1) + N_O(0) → F_O–N_O(+1)", "binding_eV": {"HSE06": 0.04, "PBE0": 0.04, "r2SCAN": 0.03, "r2SCAN_in_the_large_cell": 0.03}}, {"reaction": "F_O(+1) + N_O(-1) → F_O–N_O(0)", "binding_eV": {"HSE06": 0.62, "PBE0": 0.62, "r2SCAN": 0.65, "r2SCAN_in_the_large_cell": 0.65}}], "by_fermi_level_in_HSE06": [{"fermi_level": "the valence band's top", "reaction": "F_O(+1) + N_O(+5) + 2 e⁻ → F_O–N_O(+4)", "binding_eV": {"HSE06": -3.16}}, {"fermi_level": "mid-gap", "reaction": "F_O(+1) + N_O(0) → F_O–N_O(+1)", "binding_eV": {"HSE06": 0.04}}, {"fermi_level": "the conduction band's bottom", "reaction": "F_O(+1) + N_O(-1) → F_O–N_O(0)", "binding_eV": {"HSE06": 0.62}}], "between_neutral_defects_in_HSE06": {"binding_eV": {"HSE06": 1.48}, "with_their_carriers_in_the_crystal": ["F_O(+1)"]}}, "stable_charges_in_HSE06": [4, 3, 1, 0], "charge_transition_levels": [{"transition": "(+4/+3)", "above_valence_band_eV": {"HSE06": 0.19, "PBE0": 0.58, "r2SCAN": -0.68, "r2SCAN_in_the_large_cell": -0.73}, "below_conduction_band_in_HSE06_eV": 2.79}, {"transition": "(+3/+1)", "above_valence_band_eV": {"HSE06": 0.49, "PBE0": 0.87, "r2SCAN": -0.55, "r2SCAN_in_the_large_cell": -0.53}, "below_conduction_band_in_HSE06_eV": 2.49}, {"transition": "(+1/0)", "above_valence_band_eV": {"HSE06": 1.54, "PBE0": 1.93, "r2SCAN": 0.66, "r2SCAN_in_the_large_cell": 0.65}, "below_conduction_band_in_HSE06_eV": 1.44}], "levels_of_metastable_charges_between": [{"transition": "(+3/+2)", "above_valence_band_eV": {"HSE06": 0.75}, "below_conduction_band_in_HSE06_eV": 2.23}, {"transition": "(+2/+1)", "above_valence_band_eV": {"HSE06": 0.23}, "below_conduction_band_in_HSE06_eV": 2.75}], "parts_alone": {"F_O": {"stable_charges_in_HSE06": [1], "charge_transition_levels": []}, "N_O": {"stable_charges_in_HSE06": [5, 4, 0, -1], "charge_transition_levels": [{"transition": "(+5/+4)", "above_valence_band_eV": {"HSE06": 0.19, "PBE0": 0.57, "r2SCAN": -0.74, "r2SCAN_in_the_large_cell": -0.77}, "below_conduction_band_in_HSE06_eV": 2.79}, {"transition": "(+4/0)", "above_valence_band_eV": {"HSE06": 1.05, "PBE0": 1.43, "r2SCAN": -0.01, "r2SCAN_in_the_large_cell": -0.07}, "below_conduction_band_in_HSE06_eV": 1.94}, {"transition": "(0/-1)", "above_valence_band_eV": {"HSE06": 2.12, "PBE0": 2.51, "r2SCAN": 1.29, "r2SCAN_in_the_large_cell": 1.28}, "below_conduction_band_in_HSE06_eV": 0.86}], "levels_of_metastable_charges_between": [{"transition": "(+4/+3)", "above_valence_band_eV": {"HSE06": 1.47, "PBE0": 1.85, "r2SCAN": 0.23, "r2SCAN_in_the_large_cell": 0.19}, "below_conduction_band_in_HSE06_eV": 1.51}, {"transition": "(+3/+2)", "above_valence_band_eV": {"HSE06": 1.02, "PBE0": 1.41, "r2SCAN": 0.13, "r2SCAN_in_the_large_cell": -0.02}, "below_conduction_band_in_HSE06_eV": 1.96}, {"transition": "(+2/+1)", "above_valence_band_eV": {"HSE06": 1.25}, "below_conduction_band_in_HSE06_eV": 1.73}, {"transition": "(+1/0)", "above_valence_band_eV": {"HSE06": 0.44}, "below_conduction_band_in_HSE06_eV": 2.54}]}}, "states": [{"method": "HSE06", "charge": 5, "stable_for_fermi_levels_eV": null, "net_spin_μB": 1, "structure": "One N lies between the sites, with 2 O at 1.33 to 1.35 Å and 1 Zn at 2.03 Å. One F lies 0.31 Å from a 4-fold site of O, with 1 Ga at 1.93 Å and 2 Zn at 2.07 to 2.13 Å. A 4-fold site of O is empty, 1.80 Å from the N and 4.51 Å from the F. Those two atoms are 3.10 Å apart. Of the host's other atoms, these have drawn apart: Ga–O from 1.89 to 2.73 Å and O–Ga from 1.89 to 2.92 Å. Its largest moments, in μB, are 0.56 on N, 0.17 on O and 0.15 on O.", "energy_eV": {"HSE06": -59.348}, "of_which_Kumagai_Oba_correction_eV": 3.454}, {"method": "HSE06", "charge": 4, "stable_for_fermi_levels_eV": [0.0, 0.19], "net_spin_μB": 2, "structure": "One F lies on a 4-fold site of O, with 1 Ga at 1.96 Å and 2 Zn at 2.05 to 2.13 Å. One N lies 0.82 Å from a 4-fold site of O, with 1 O at 1.23 Å, 1 Ga at 2.05 Å and 1 Zn at 2.23 Å. Those two atoms are 3.88 Å apart. Its largest moments, in μB, are 1.02 on N and 0.68 on O.", "energy_eV": {"HSE06": -59.901}, "of_which_Kumagai_Oba_correction_eV": 2.038, "nearest_atoms": ["F 0.83 1.74 0.24", "N -0.83 -1.74 -0.24", "O -0.84 -2.31 -1.32", "Ga 2.53 2.73 0.22", "Ga -0.91 -3.57 0.68", "Zn 0.86 -0.31 0.03", "Zn -1.04 2.75 0.08", "Ga -2.79 -0.14 0.09", "Ga 0.75 1.68 2.80", "O 2.29 2.59 2.26", "O 2.43 2.68 -1.68", "O 0.68 -0.18 -1.89", "O 0.75 -0.16 2.23", "O -2.53 -0.19 -1.77", "O -0.78 2.63 2.29", "O -0.92 2.67 -1.86", "O -2.52 -4.11 0.23", "O 0.73 -4.18 0.33"], "next_state_found": {"method": "HSE06", "higher_by_eV": {"HSE06": 0.6}, "net_spin_μB": 2, "structure": "One F lies on a 4-fold site of O, with 1 Ga at 1.96 Å and 2 Zn at 2.06 to 2.13 Å. One N lies 0.86 Å from a 4-fold site of O, with 1 O at 1.24 Å, 1 Ga at 2.02 Å and 1 Zn at 2.28 Å. Those two atoms are 3.23 Å apart. Of the host's other atoms, these have drawn apart: Ga–O from 1.87 to 2.99 Å. Its largest moments, in μB, are 1.09 on N and 0.63 on O."}}, {"method": "HSE06", "charge": 3, "stable_for_fermi_levels_eV": [0.19, 0.49], "net_spin_μB": 1, "structure": "One F lies on a 4-fold site of O, with 1 Ga at 1.96 Å and 2 Zn at 2.09 to 2.13 Å. One N lies 0.66 Å from a 4-fold site of O, with 1 O at 1.34 Å, 2 Ga at 1.91 to 2.09 Å and 1 Zn at 2.23 Å. Those two atoms are 3.85 Å apart. Its largest moments, in μB, are 0.47 on N and 0.39 on O.", "energy_eV": {"HSE06": -59.708}, "of_which_Kumagai_Oba_correction_eV": 1.133, "nearest_atoms": ["F 0.94 1.67 0.19", "N -0.94 -1.67 -0.19", "O -0.87 -2.30 -1.37", "Ga -0.79 -3.40 0.60", "Ga 2.63 2.66 0.15", "Zn 0.89 -0.41 0.00", "Ga -2.51 -0.31 -0.01", "Zn -0.94 2.66 0.02", "Ga 0.86 1.62 2.77", "O 2.40 2.52 2.21", "O 2.54 2.62 -1.75", "O -2.50 -0.21 -1.92", "O 0.85 -0.21 2.21", "O -0.67 2.56 2.26", "O 0.81 -0.23 -1.92", "O -0.83 2.60 -1.92", "O -2.43 -4.17 0.46", "O -2.37 -0.41 2.13"], "next_state_found": {"method": "HSE06", "higher_by_eV": {"HSE06": 0.17}, "net_spin_μB": 1, "structure": "One N lies 0.66 Å from a 4-fold site of O, with 1 O at 1.34 Å and 2 Ga at 1.92 to 2.03 Å. One F lies on a 4-fold site of O, with 1 Ga at 1.99 Å and 2 Zn at 2.07 to 2.19 Å. Those two atoms are 3.21 Å apart. Its largest moments, in μB, are 0.52 on N and 0.37 on O."}}, {"method": "HSE06", "charge": 2, "stable_for_fermi_levels_eV": null, "net_spin_μB": 0, "structure": "One F lies on a 4-fold site of O, with 1 Ga at 1.94 Å and 2 Zn at 2.13 to 2.17 Å. One N lies 0.48 Å from a 4-fold site of O, with 1 O at 1.54 Å, 2 Ga at 1.88 to 1.96 Å and 1 Zn at 1.98 Å. Those two atoms are 3.65 Å apart.", "energy_eV": {"HSE06": -58.954}, "of_which_Kumagai_Oba_correction_eV": 0.471}, {"method": "HSE06", "charge": 1, "stable_for_fermi_levels_eV": [0.49, 1.54], "net_spin_μB": 1, "structure": "One N lies on a 4-fold site of O, with 2 Ga at 1.92 Å and 1 Zn at 1.95 Å. One F lies on a 4-fold site of O, with 1 Zn at 2.20 Å, 3 In at 2.29 to 2.30 Å and 3 O at 2.76 to 2.82 Å. Those two atoms are 2.86 Å apart. Its largest moments, in μB, are 0.85 on N.", "energy_eV": {"HSE06": -58.723}, "of_which_Kumagai_Oba_correction_eV": 0.128, "nearest_atoms": ["N -0.83 -0.48 1.06", "F 0.83 0.48 -1.06", "Ga -0.81 -2.39 0.93", "Ga -2.48 0.49 0.92", "Zn 0.86 0.49 1.14", "In 2.59 -0.50 -2.17", "In -0.88 -0.51 -2.23", "In 0.86 2.49 -2.18", "Zn -0.78 -0.45 3.63", "O 2.49 1.44 -3.05", "O -2.44 0.45 3.13", "O -0.83 -2.35 3.13", "O -0.81 -2.34 -1.03", "O -2.43 0.47 -1.04", "O 0.85 -1.37 -3.19", "O -0.76 1.43 -3.19", "O 0.94 0.54 3.29"], "next_state_found": {"method": "HSE06", "higher_by_eV": {"HSE06": 0.03}, "net_spin_μB": 1, "structure": "One F lies on a 4-fold site of O, with 1 Ga at 2.19 Å, 3 In at 2.33 to 2.38 Å, 1 N at 2.78 Å and 3 O at 2.81 to 2.82 Å. One N lies on a 4-fold site of O, with 2 Ga at 1.90 to 1.92 Å and 1 Zn at 1.98 Å. Those two atoms are 2.78 Å apart. Its largest moments, in μB, are 0.85 on N."}}, {"method": "HSE06", "charge": 0, "stable_for_fermi_levels_eV": [1.54, 2.98], "net_spin_μB": 0, "structure": "One F lies 0.38 Å from a 4-fold site of O, with 1 Ga at 1.91 Å and 2 Zn at 2.06 to 2.23 Å. One N lies on a 4-fold site of O, with 2 Ga at 1.86 to 1.90 Å and 2 Zn at 1.97 to 2.03 Å. Those two atoms are 2.89 Å apart.", "energy_eV": {"HSE06": -57.182}, "of_which_Kumagai_Oba_correction_eV": 0, "nearest_atoms": ["F 0.01 1.00 -1.04", "N -0.01 -1.00 1.04", "Ga -0.04 0.78 1.60", "Ga 1.56 -1.97 1.47", "Ga 1.72 1.86 -1.01", "Zn -1.64 -1.99 1.53", "Zn -0.07 -1.22 -0.97", "Zn -1.86 1.86 -1.09", "O 1.65 1.81 -2.93", "O 1.50 1.74 1.04", "O 1.72 -2.06 -0.86", "O -1.76 1.77 -3.06", "O -1.59 1.80 1.15", "O -0.10 -1.08 -2.98", "O -1.86 -2.14 -0.95", "In -0.06 0.82 -4.01"], "next_state_found": {"method": "HSE06", "higher_by_eV": {"HSE06": 0.1}, "net_spin_μB": 0, "structure": "One F lies 0.36 Å from a 4-fold site of O, with 2 Zn at 2.05 to 2.06 Å and 2 Ga at 2.06 to 2.66 Å. One N lies on a 4-fold site of O, with 2 Ga at 1.85 to 1.93 Å and 2 Zn at 1.96 Å. Those two atoms are 2.75 Å apart."}}], "search": {"charges_tried": [-2, -1, 0, 1, 2, 3, 4, 5, 6], "r2SCAN_relaxations_in_the_small_cell": 577, "r2SCAN_relaxations_in_the_main_cell": 61, "HSE06_relaxations": 34}, "host_crystal": {"lattice": "relaxed in r²SCAN", "primitive_cell_Å": ["6.6339 0.0247 0.0277", "-1.6478 2.8541 0.0000", "1.6985 0.9806 8.6079"], "atoms_Å": ["Ga 1.6543 2.8578 0.0470", "In 1.6927 2.8800 5.5759", "Ga 0.0327 1.9216 2.4968", "O 1.6350 2.8467 2.2002", "O 0.0520 1.9327 0.3436", "O 6.6606 1.9428 4.4664", "O 5.0066 0.9878 6.7130", "Zn 1.6929 0.9774 8.5639", "In 5.0097 2.8923 5.5897", "Zn 3.3403 1.9285 2.5878", "O 5.0529 2.9173 2.3209", "O 3.2680 1.8868 0.2505", "O 3.3670 1.9440 4.5695", "O 1.6662 0.9620 6.5822"], "static_permittivity_in_r2SCAN_xx_yy_zz": [9.2, 9.1, 17.2], "supercells": {"small": {"atoms": 84, "nearest_image_Å": 9.9}, "main": {"atoms": 168, "nearest_image_Å": 13.2, "matrix": [[-2, -3, 1], [0, 3, -1], [-1, -3, -1]], "k_point": [0.147, 0.187, -0.292]}, "large": {"atoms": 336, "nearest_image_Å": 17.3}}}, "notes_on_the_results": {"notes_with_values_in_HSE06_unless_they_name_another_method": ["F_O–N_O(+4) fits a point charge poorly, so its correction may be off by 0.2 eV, by a rough estimate.", "F_O–N_O(+6) has a state in which atoms of the host have joined or left their sites, which isn't counted, whether the host or a guest holds the further holes. It would lie under the less positive charges for a Fermi level below 0.03 eV.", "N_O(+5) moves, in r²SCAN, by +0.27 eV in the large cell, so its energy isn't converged with the size.", "N_O(+5) has a charge correction of 3.1 eV, so its energy is less sure.", "N_O(+5) fits a point charge poorly, so its correction may be off by 0.3 eV, by a rough estimate.", "N_O(+4) moves, in r²SCAN, by +0.24 eV in the large cell, so its energy isn't converged with the size.", "N_O(+4) fits a point charge poorly, so its correction may be off by 0.2 eV, by a rough estimate.", "N_O(+3) has another spin within 0.1 eV, so its spin is undecided.", "N_O(+3) has more of the host's atoms off their sites than at -1, so its further carriers may be held by the rearranged host as much as by the defect.", "N_O(+3) fits a point charge poorly, so its correction may be off by 0.2 eV, by a rough estimate.", "N_O(+2) has more of the host's atoms off their sites than at -1, so its further carriers may be held by the rearranged host as much as by the defect."]}, "run_times": ["search of many r²SCAN relaxations, four at a time, in the small cell, 12 runs (84 atoms): 358 to 2,864 s each on 16 vCPUs (AMD EPYC).", "r²SCAN relaxation, in the main cell, 62 runs: 74 to 517 s each on 8 vCPUs (AMD EPYC, Intel Xeon).", "HSE06 band edges, in the primitive cell (14 atoms): 20 s on 32 vCPUs (AMD EPYC).", "r²SCAN band edges, in the primitive cell, 2 runs (14 atoms): 8 to 75 s each on 32 vCPUs (AMD EPYC).", "HSE06 relaxation, in the main cell, 35 runs: 7 to 37 s each on one H100.", "r²SCAN relaxation, in the large cell: 64 s on 32 vCPUs (AMD EPYC).", "r²SCAN relaxation, in the large cell, 4 runs: 7 to 14 s each on one H100.", "PBE0 relaxation, in the main cell, 5 runs: 7 to 11 s each on one H100.", "PBE0 band edges, in the primitive cell (14 atoms): 19 s on 32 vCPUs (AMD EPYC)."]}